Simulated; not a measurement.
{"formula": "Co4Ni", "space_group": "I4/m", "property": "shifts of the vibrations at Γ with pressure", "method": {"name": "harmonic modes at Γ, from force constants by displacements in r²SCAN, in cells with 2% less and more volume, with the shape and atoms relaxed, in the same magnetic order", "program": "The DFT code, with our own scripts for the modes and their slopes", "known_error": "In our only test on a metal, Sb, the slope was nearly twice the measured one, while in 14 insulators without moments, half of 62 measured slopes, all under 10 cm⁻¹ per GPa, were met within 0.4."}, "notes": ["A Grüneisen parameter is −d ln ν/d ln V, and a slope is that times the frequency over the bulk modulus, both at zero pressure and 0 K.", "In our tests on 20 non-magnetic metals in r²SCAN, 1.5 times the k-points along each axis changed the highest line's Grüneisen parameter by 3% or less in 18, and by 10 and 14% in the other two.", "In our tests, two codes' Grüneisen parameters differed by up to 0.15 for lines above 170 cm⁻¹, and mostly by up to 0.4 for those from 90 to 150, and none under 90 was compared.", "The k-points can move a metal's low modes far: in our tests a denser mesh raised one by half in one metal, and made a large imaginary one real in another.", "The remaining notes are on the crystal's structure and ground state.", "r²SCAN puts the magnetic metals Cr, Fe and Co too low in energy beside many of their compounds, so one that has been made can seem unstable, most of all where that element is among its competing phases.", "r²SCAN can give a metal moments that are too large, or that the real one lacks, and can choose the wrong order."], "caution": "Some of these results are doubtful; see the notes after them.", "values": {"highest_mode_slope_cm-1_per_GPa": 2.8, "highest_mode_gruneisen_parameter": 2.27, "least_gruneisen_parameter_of_modes_from_50_cm-1": 1.32, "modes": [{"frequency_cm-1": 190, "symmetry": "Eu", "allowed_in": "infrared", "gruneisen_parameter": 1.62, "slope_cm-1_per_GPa": 1.4, "kinetic_energy_and_motion": "Co 62%, Ni 38%"}, {"frequency_cm-1": 195, "symmetry": "Ag", "allowed_in": "Raman", "gruneisen_parameter": 1.78, "slope_cm-1_per_GPa": 1.6, "kinetic_energy_and_motion": "Co 100%"}, {"frequency_cm-1": 208, "symmetry": "Bg", "allowed_in": "Raman", "gruneisen_parameter": 1.55, "slope_cm-1_per_GPa": 1.5, "kinetic_energy_and_motion": "Co 100%"}, {"frequency_cm-1": 221, "symmetry": "Eg", "allowed_in": "Raman", "gruneisen_parameter": 1.79, "slope_cm-1_per_GPa": 1.9, "kinetic_energy_and_motion": "Co 100%"}, {"frequency_cm-1": 232, "symmetry": "Bg", "allowed_in": "Raman", "gruneisen_parameter": 1.32, "slope_cm-1_per_GPa": 1.4, "kinetic_energy_and_motion": "Co 100%"}, {"frequency_cm-1": 234, "symmetry": "Au", "allowed_in": "infrared", "gruneisen_parameter": 2.1, "slope_cm-1_per_GPa": 2.3, "kinetic_energy_and_motion": "Ni 80%, Co 20%"}, {"frequency_cm-1": 240, "symmetry": "Bu", "allowed_in": "neither Raman nor infrared", "gruneisen_parameter": 1.89, "slope_cm-1_per_GPa": 2.1, "kinetic_energy_and_motion": "Co 100%"}, {"frequency_cm-1": 256, "symmetry": "Ag", "allowed_in": "Raman", "gruneisen_parameter": 2.03, "slope_cm-1_per_GPa": 2.4, "kinetic_energy_and_motion": "Co 100%"}, {"frequency_cm-1": 259, "symmetry": "Eu", "allowed_in": "infrared", "gruneisen_parameter": 2.27, "slope_cm-1_per_GPa": 2.8, "kinetic_energy_and_motion": "Co 58%, Ni 42%"}], "bulk_modulus_GPa": 213, "percent_change_of_axes_for_1_percent_of_volume": {"a": 0.37, "c": 0.27}}, "structure": {"cell": {"a": 5.51, "c": 3.525}, "sites": [["Co", "8h", 0.2011, 0.4001, 0], ["Ni", "2a", 0, 0, 0]], "relaxed_in": "r²SCAN", "starting_structure": "a calculated one from the Alexandria database"}, "ground_state": {"method": "r²SCAN", "program": "dft", "energy_above_hull_meV_per_atom": 27, "magnetic_order": "ferromagnetic"}, "notes_on_the_results": {"notes": ["If it's really a metal, free electrons largely hide the infrared lines.", "A separate calculation of its harmonic spectrum, by frozen waves, found no imaginary mode at its own wavevectors."]}, "run_times": {"this_property": ["r²SCAN relaxation in a fixed cell, 5 runs (5 atoms, 2,048 k-points, spin-polarised): from 12 s (1 step) to 22 s (3 steps) on 16 vCPUs (AMD EPYC), summing to 77 s.", "r²SCAN finite-difference Γ-point phonons with their ground state, 3 runs (5 atoms, 2,048 k-points, spin-polarised): 3.7 to 8.6 min each on 16 vCPUs, summing to 21 min.", "Together these used 5.8 vCPU-hours."]}}